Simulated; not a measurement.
{"formula": "LaBSe3", "space_group": "Pna2_1", "property": "electric field gradients and quadrupole couplings", "method": {"name": "r²SCAN", "program": "dft", "known_error": "In our tests on 74 crystals, 83 quadrupole couplings of various elements lay typically 10% from the measured ones, and within 25% four times in five, though small ones can be far off."}, "notes": ["The gradients are for atoms at rest. Vzz is the tensor's principal value of largest size. A coupling is the size of eQVzz/h, for the isotope's tabulated quadrupole moment Q (Stone, IAEA, INDC(NDS)-0833, 2021). A site's number counts its element's sites in the structure's order.", "The remaining notes are on the crystal's structure and ground state.", "The gap in r²SCAN is typically 20 to 30% too narrow, by our tests."], "caution": "Some of these results are doubtful; see the notes after them.", "structure": {"cell": {"a": 8.108, "b": 6.341, "c": 9.466}, "sites": [["La", "4a", 0.1146, 0.0724, 0], ["B", "4a", 0.1463, 0.5983, 0.1705], ["Se", "4a", 0.0001, 0.5964, 0.0085], ["Se", "4a", 0.175, 0.8422, 0.2949], ["Se", "4a", 0.2013, 0.8634, 0.703]], "relaxed_in": "r²SCAN", "starting_structure": "a calculated one from the Open Quantum Materials Database"}, "values": {"sites": {"La": {"Vzz_1e21_V_per_m2": 6.85, "asymmetry": 0.58, "isotope": "139La", "quadrupole_coupling_size_MHz": 34.1, "highest_NQR_line_MHz": 7.06}, "B": {"Vzz_1e21_V_per_m2": 2.36, "asymmetry": 0.09, "Vzz_axis": "at 86° to its shortest bond (to Se)", "isotope": "11B", "quadrupole_coupling_size_MHz": 2.31, "highest_NQR_line_MHz": 1.16}, "Se1": {"Vzz_1e21_V_per_m2": 17.7, "asymmetry": 1.0}, "Se2": {"Vzz_1e21_V_per_m2": 17.7, "asymmetry": 0.68}, "Se3": {"Vzz_1e21_V_per_m2": 16.2, "asymmetry": 0.44}}}, "ground_state": {"method": "r²SCAN", "program": "dft", "energy_above_hull_meV_per_atom": 39, "magnetic_order": "none"}, "notes_on_the_results": {"notes": ["Among the atoms of B, Vzz lies along 4 different directions.", "By Löwdin's projections, B's p orbital along the axis of Vzz holds 0.60 electrons, and the two across it 0.85 each on average. These counts move charge from anions to cations, so they compare only between sites with like neighbours, and to about 0.03 electron. In our tests such counts followed large changes of a gradient, but not always those of about 10%.", "Where the asymmetry is near 1, Vzz's sign and axis say little."]}, "run_times": {"this_property": ["r²SCAN single point with electric field gradients (20 atoms, 72 k-points): 52 s on 4 vCPUs (AMD EPYC).", "r²SCAN single point (20 atoms, 72 k-points): 73 s on 4 vCPUs (AMD EPYC).", "Together these used 8.3 vCPU-minutes."]}}